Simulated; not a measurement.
{"material": "amorphous Sr₀.₆B₀.₄O₀.₇₃N₀.₃₁ on GaSb", "family": "amorphous insulators on silicon, germanium and other cubic channels", "design": {"channel": "GaSb", "host": "Sr", "guest": "B", "share": 0.4, "nitrogen": 0.3}, "what": "one periodic stack of amorphous Sr₀.₆B₀.₄O₀.₇₃N₀.₃₁ and GaSb(001), with two interfaces", "formula": "Ga48Sr51B34N30O69Sb40", "method": "A stack is periodic, with two abrupt interfaces on GaSb(001), and has no native oxide, interlayer, hydrogen or fixed charge. Both of the channel's faces end in Ga. The insulator has just enough extra anions to take the electrons of the faces' cut bonds. The insulator was melted and quenched between the faces by the learned potential PET-MAD, with every mass set to 25 u, under restraints that keep the channel whole, its back bonds free of anions, the anions apart and the film unpolarised. Then r²SCAN relaxed it for up to about eight steps at one k-point, with the channel's inner planes held, and lined up the two sides by the potentials at their atoms. The insulator's edges are medians over 6 cells of the glass alone, which PET-MAD quenched and r²SCAN relaxed. They are from PBE0 with 1/ε∞ of exact exchange, in one snapshot of PET-MAD's zero-point and 300 K vibrations. The channel's edges are HSE06's at r²SCAN's lattice, with the valence edge raised as spin–orbit coupling raises r²SCAN's. The code is our DFT code, but for the channel's lattice and spin–orbit shift and the glass's ε∞, which are VASP's.", "check_against_measurements": {"summary": "This method failed its check, against internal photoemission from one group on 12 channels and photoemission from seven groups on silicon. Between channels, a change in the insulator's conduction edge over the channel's valence edge was 0.68 eV off (root mean square), where 0.5 was allowed and predicting no change gives 0.70. A change of insulator was 0.69 eV off for electrons, against 0.64, and 0.87 for holes, against 0.92. Without silica, both were about twice as far off as predicting no change. Against internal photoemission, the conduction edges of insulators other than silica lay 0.5 eV too low on silicon, on average, and 0.5 eV too high on germanium. Barriers for holes were 0.7 eV too high on average, and Al₂O₃'s and HfO₂'s on silicon 0.9 to 2.3 eV too high. Nine of the alloy channels weren't compared, SiGe among them. The channel's gap, which the barrier for electrons subtracts, is unchecked, as are the density, the permittivity and the bonds.", "properties": {}}, "caveats": ["The potential feels no long-range field, and it sets where the ions near the interface end up, and so the interface's dipole. Melting eight pairs again in r²SCAN moved their mean barriers by up to 0.7 eV, and the standard errors leave that out.", "A stack has a gap if r²SCAN gives it over 0.3 eV at its one k-point. The others are averaged in, and the mean is unsound if they are the majority.", "By our own rule, a cell is partly crystallised if its cations' strongest Bragg peak is over half a perfect crystal's. Glassy ones have 0.15 to 0.4 of it, and some lie between.", "The hybrid's gaps of these glasses can miss those of real films by about 2 eV either way. Silica's is 9.9 eV against a measured 8.9 (Afanas'ev and Stesmans, 2000)."], "this_stack": {"electron_barrier_ev": 1.65, "hole_barrier_ev": 2.725, "r2scan_gap_at_one_k_point_ev": 0.868}, "mean_of_all_stacks": {"electron_barrier_ev": 1.733, "hole_barrier_ev": 2.643, "percent_with_a_gap": 80.0}, "partly_crystallised": false, "strongest_bragg_peak_of_the_cations": 0.148, "mean_atom_of_the_channel_faces": {"bonds_to_insulator_anions": 1.812, "bonds_to_insulator_cations": 0.062, "bonds_along_the_face": 0.0, "share_with_under_four_bonds": 0.188}, "largest_force_left_ev_angstrom": 0.141, "quench_ps": 14.1, "structure_from_learned_potential": {"lattice_angstrom": [[12.272, 0.0, 0.0], [0.0, 12.272, 0.0], [0.0, 0.0, 38.295]], "sites_fractional": [["Ga", 0.0501, 0.0425, 0.3856], ["Ga", 0.2412, 0.2135, 0.4034], ["Ga", 0.9792, 0.4496, 0.393], ["Ga", 0.2908, 0.768, 0.4066], ["Ga", 0.4751, 0.9665, 0.4033], ["Ga", 0.7949, 0.3047, 0.4123], ["Ga", 0.5568, 0.534, 0.4092], ["Ga", 0.7295, 0.7246, 0.4068], ["Sb", 0.1453, 0.3681, 0.3607], ["Sb", 0.3858, 0.1199, 0.3617], ["Sb", 0.1367, 0.8642, 0.3602], ["Sb", 0.39, 0.6218, 0.3649], ["Sb", 0.6405, 0.3809, 0.3657], ["Sb", 0.8707, 0.1343, 0.3625], ["Sb", 0.6304, 0.8697, 0.3622], ["Sb", 0.8761, 0.6212, 0.3622], ["Ga", 0.0036, 0.2525, 0.3214], ["Ga", 0.2551, 0.0024, 0.3208], ["Ga", 0.0005, 0.7499, 0.3206], ["Ga", 0.2594, 0.5074, 0.322], ["Ga", 0.5068, 0.2542, 0.3229], ["Ga", 0.7519, 0.0005, 0.3217], ["Ga", 0.5015, 0.7492, 0.322], ["Ga", 0.7501, 0.499, 0.3206], ["Sb", 0.125, 0.125, 0.2804], ["Sb", 0.375, 0.375, 0.2804], ["Sb", 0.125, 0.625, 0.2804], ["Sb", 0.375, 0.875, 0.2804], ["Sb", 0.625, 0.125, 0.2804], ["Sb", 0.875, 0.375, 0.2804], ["Sb", 0.625, 0.625, 0.2804], ["Sb", 0.875, 0.875, 0.2804], ["Ga", 0.0, 0.0, 0.2403], ["Ga", 0.25, 0.25, 0.2403], ["Ga", 0.0, 0.5, 0.2403], ["Ga", 0.25, 0.75, 0.2403], ["Ga", 0.5, 0.0, 0.2403], ["Ga", 0.75, 0.25, 0.2403], ["Ga", 0.5, 0.5, 0.2403], ["Ga", 0.75, 0.75, 0.2403], ["Sb", 0.125, 0.375, 0.2003], ["Sb", 0.375, 0.125, 0.2003], ["Sb", 0.125, 0.875, 0.2003], ["Sb", 0.375, 0.625, 0.2003], ["Sb", 0.625, 0.375, 0.2003], ["Sb", 0.875, 0.125, 0.2003], ["Sb", 0.625, 0.875, 0.2003], ["Sb", 0.875, 0.625, 0.2003], ["Ga", 0.0, 0.25, 0.1602], ["Ga", 0.25, 0.0, 0.1602], ["Ga", 0.0, 0.75, 0.1602], ["Ga", 0.25, 0.5, 0.1602], ["Ga", 0.5, 0.25, 0.1602], ["Ga", 0.75, 0.0, 0.1602], ["Ga", 0.5, 0.75, 0.1602], ["Ga", 0.75, 0.5, 0.1602], ["Sb", 0.125, 0.125, 0.1202], ["Sb", 0.375, 0.375, 0.1202], ["Sb", 0.125, 0.625, 0.1202], ["Sb", 0.375, 0.875, 0.1202], ["Sb", 0.625, 0.125, 0.1202], ["Sb", 0.875, 0.375, 0.1202], ["Sb", 0.625, 0.625, 0.1202], ["Sb", 0.875, 0.875, 0.1202], ["Ga", 0.0028, 0.9987, 0.08], ["Ga", 0.2477, 0.2493, 0.0791], ["Ga", 0.9943, 0.5046, 0.0802], ["Ga", 0.2484, 0.7518, 0.079], ["Ga", 0.491, 0.0081, 0.0792], ["Ga", 0.74, 0.2579, 0.08], ["Ga", 0.4952, 0.5038, 0.0795], ["Ga", 0.7505, 0.7494, 0.0804], ["Sb", 0.117, 0.3778, 0.0401], ["Sb", 0.3643, 0.1266, 0.0357], ["Sb", 0.1264, 0.8755, 0.0376], ["Sb", 0.3735, 0.6301, 0.037], ["Sb", 0.6102, 0.3765, 0.0379], ["Sb", 0.8661, 0.1247, 0.043], ["Sb", 0.6186, 0.8757, 0.0436], ["Sb", 0.871, 0.6241, 0.0391], ["Ga", 0.9903, 0.2429, 0.004], ["Ga", 0.2574, 0.9809, 0.9934], ["Ga", 0.973, 0.778, 0.0012], ["Ga", 0.2638, 0.4814, 0.0011], ["Ga", 0.4581, 0.2815, 0.996], ["Ga", 0.7666, 0.9748, 0.006], ["Ga", 0.5289, 0.7319, 0.0001], ["Ga", 0.7166, 0.5226, 0.0004], ["B", 0.5307, 0.908, 0.718], ["B", 0.2791, 0.3217, 0.4726], ["N", 0.3762, 0.5291, 0.7444], ["Sr", 0.1308, 0.2062, 0.7704], ["N", 0.981, 0.7594, 0.8015], ["O", 0.8266, 0.9152, 0.4896], ["O", 0.0972, 0.0602, 0.901], ["Sr", 0.025, 0.7212, 0.4287], ["Sr", 0.7311, 0.5553, 0.6883], ["Sr", 0.4413, 0.058, 0.7776], ["B", 0.8649, 0.7816, 0.7898], ["Sr", 0.3203, 0.7188, 0.7238], ["O", 0.6412, 0.6441, 0.9846], ["O", 0.6355, 0.6203, 0.6274], ["O", 0.3906, 0.1708, 0.668], ["Sr", 0.061, 0.2216, 0.4652], ["O", 0.445, 0.107, 0.5954], ["B", 0.8348, 0.8279, 0.7201], ["B", 0.4154, 0.7931, 0.7926], ["O", 0.8485, 0.4523, 0.6469], ["Sr", 0.6598, 0.9898, 0.8553], ["O", 0.7322, 0.0012, 0.9579], ["O", 0.9601, 0.466, 0.8791], ["Sr", 0.948, 0.7079, 0.542], ["N", 0.6269, 0.3618, 0.7825], ["N", 0.1346, 0.1107, 0.417], ["B", 0.4712, 0.1254, 0.944], ["Sr", 0.0423, 0.7663, 0.6902], ["Sr", 0.9432, 0.1259, 0.6282], ["N", 0.319, 0.9474, 0.6145], ["O", 0.9925, 0.7179, 0.9566], ["O", 0.6601, 0.367, 0.7181], ["O", 0.5142, 0.803, 0.7143], ["N", 0.1146, 0.6988, 0.7499], ["B", 0.3694, 0.9434, 0.8563], ["B", 0.1985, 0.5061, 0.6619], ["O", 0.9357, 0.2258, 0.7947], ["Sr", 0.2821, 0.2528, 0.6241], ["B", 0.8558, 0.8263, 0.4706], ["B", 0.7177, 0.6485, 0.6076], ["Sr", 0.73, 0.3173, 0.6128], ["Sr", 0.1037, 0.875, 0.8588], ["O", 0.076, 0.3174, 0.8911], ["Sr", 0.306, 0.2768, 0.7109], ["B", 0.0104, 0.8609, 0.5977], ["Sr", 0.9081, 0.0151, 0.7942], ["O", 0.0845, 0.8403, 0.5711], ["Sr", 0.7921, 0.2521, 0.8364], ["Sr", 0.1867, 0.209, 0.9354], ["B", 0.6439, 0.4228, 0.7515], ["Sr", 0.2235, 0.4867, 0.5534], ["O", 0.3579, 0.899, 0.5163], ["O", 0.4747, 0.4029, 0.7065], ["N", 0.5989, 0.1727, 0.8145], ["Sr", 0.7318, 0.7867, 0.9485], ["B", 0.6843, 0.6757, 0.8868], ["O", 0.3517, 0.3925, 0.5865], ["N", 0.9944, 0.0635, 0.7337], ["O", 0.4992, 0.449, 0.4446], ["O", 0.6714, 0.1042, 0.9107], ["Sr", 0.4476, 0.5018, 0.6274], ["O", 0.5421, 0.9387, 0.5291], ["Sr", 0.9711, 0.5757, 0.6173], ["O", 0.6453, 0.5334, 0.7506], ["N", 0.9538, 0.292, 0.6666], ["B", 0.3861, 0.0256, 0.6057], ["B", 0.4382, 0.5127, 0.7126], ["N", 0.9962, 0.2201, 0.5714], ["B", 0.8032, 0.2209, 0.4744], ["Sr", 0.9411, 0.0388, 0.5276], ["B", 0.5769, 0.3739, 0.6926], ["O", 0.3742, 0.9125, 0.974], ["Sr", 0.4552, 0.7637, 0.5535], ["O", 0.8949, 0.4419, 0.707], ["N", 0.2993, 0.2433, 0.4488], ["O", 0.614, 0.3776, 0.8816], ["O", 0.6491, 0.7824, 0.8865], ["O", 0.2681, 0.4273, 0.6616], ["Sr", 0.655, 0.7351, 0.7622], ["B", 0.6065, 0.262, 0.7958], ["O", 0.9364, 0.9451, 0.595], ["N", 0.4495, 0.0081, 0.8477], ["Sr", 0.9215, 0.5449, 0.9363], ["O", 0.7231, 0.399, 0.546], ["B", 0.1076, 0.9814, 0.928], ["Sr", 0.8826, 0.2521, 0.7326], ["B", 0.6144, 0.481, 0.8784], ["O", 0.7465, 0.1304, 0.6255], ["Sr", 0.2152, 0.9885, 0.5503], ["Sr", 0.4374, 0.2227, 0.8717], ["N", 0.8047, 0.6834, 0.5916], ["N", 0.5467, 0.0112, 0.7229], ["O", 0.0958, 0.0124, 0.8123], ["Sr", 0.0744, 0.4939, 0.7289], ["O", 0.2289, 0.4953, 0.9517], ["B", 0.0492, 0.7273, 0.7754], ["O", 0.614, 0.2475, 0.5648], ["N", 0.257, 0.3938, 0.4975], ["N", 0.9219, 0.3725, 0.4286], ["O", 0.3496, 0.8576, 0.7761], ["O", 0.1688, 0.0187, 0.9566], ["N", 0.6328, 0.6456, 0.4336], ["O", 0.0885, 0.2945, 0.7142], ["B", 0.6384, 0.3257, 0.54], ["O", 0.5331, 0.8205, 0.9589], ["O", 0.4687, 0.6498, 0.5039], ["Sr", 0.7051, 0.2992, 0.9345], ["O", 0.2505, 0.2503, 0.8294], ["O", 0.0096, 0.7902, 0.6263], ["O", 0.3025, 0.8663, 0.8653], ["Sr", 0.4881, 0.5173, 0.8025], ["O", 0.2088, 0.6888, 0.4385], ["O", 0.7849, 0.7593, 0.8142], ["B", 0.2957, 0.4626, 0.7564], ["O", 0.0275, 0.5346, 0.5588], ["O", 0.379, 0.1378, 0.9265], ["Sr", 0.2719, 0.0231, 0.4636], ["O", 0.9912, 0.216, 0.9593], ["O", 0.8813, 0.2887, 0.8923], ["N", 0.8388, 0.8323, 0.7573], ["Sr", 0.6317, 0.0483, 0.577], ["O", 0.4593, 0.5907, 0.6889], ["N", 0.6123, 0.5869, 0.8736], ["Sr", 0.341, 0.5573, 0.4628], ["O", 0.8216, 0.8213, 0.4349], ["Sr", 0.1666, 0.9379, 0.7602], ["Sr", 0.5023, 0.7758, 0.6477], ["O", 0.5697, 0.3361, 0.5114], ["Sr", 0.5208, 0.2378, 0.4551], ["N", 0.3509, 0.3732, 0.9795], ["N", 0.8796, 0.2077, 0.498], ["Sr", 0.5199, 0.8128, 0.4684], ["Sr", 0.4125, 0.2559, 0.5445], ["B", 0.0304, 0.7708, 0.9256], ["B", 0.9407, 0.992, 0.7151], ["Sr", 0.4671, 0.7435, 0.8715], ["O", 0.2752, 0.0986, 0.7444], ["Sr", 0.8944, 0.0839, 0.9164], ["Sr", 0.7424, 0.0164, 0.4371], ["O", 0.2057, 0.1894, 0.5675], ["N", 0.0493, 0.8841, 0.9234], ["N", 0.1268, 0.5849, 0.6648], ["B", 0.3066, 0.4084, 0.9463], ["O", 0.5302, 0.2167, 0.9577], ["N", 0.3764, 0.8747, 0.4263], ["Sr", 0.0633, 0.1662, 0.849], ["O", 0.7865, 0.741, 0.7019], ["O", 0.552, 0.0258, 0.4405], ["O", 0.1275, 0.1874, 0.6632], ["O", 0.925, 0.7455, 0.482], ["O", 0.382, 0.6777, 0.6058], ["Sr", 0.2205, 0.7712, 0.6244], ["N", 0.2178, 0.397, 0.7651], ["B", 0.0584, 0.2577, 0.6812], ["O", 0.4128, 0.084, 0.5123], ["B", 0.2905, 0.3493, 0.8305], ["B", 0.9708, 0.3563, 0.8878], ["O", 0.7823, 0.6516, 0.9022], ["O", 0.3134, 0.3624, 0.9145], ["O", 0.8449, 0.0653, 0.8533], ["O", 0.2199, 0.8393, 0.6871], ["O", 0.7764, 0.4521, 0.9634], ["B", 0.902, 0.3947, 0.6734], ["N", 0.3389, 0.4401, 0.8398], ["N", 0.8851, 0.9133, 0.6974], ["N", 0.5297, 0.0195, 0.9487], ["Sr", 0.6138, 0.5214, 0.491], ["Sr", 0.797, 0.866, 0.637], ["N", 0.484, 0.7252, 0.807], ["B", 0.1014, 0.2068, 0.568], ["O", 0.8585, 0.8672, 0.9913], ["Sr", 0.9143, 0.3717, 0.5359], ["Sr", 0.1852, 0.4817, 0.8859], ["B", 0.4764, 0.9194, 0.9606], ["N", 0.7279, 0.2242, 0.4486], ["O", 0.5975, 0.3639, 0.6589], ["O", 0.0373, 0.7014, 0.8966], ["Sr", 0.5722, 0.0976, 0.6623], ["O", 0.1135, 0.0577, 0.5025], ["Sr", 0.2633, 0.0299, 0.6805], ["B", 0.6436, 0.0416, 0.9391], ["O", 0.6103, 0.917, 0.6266], ["Sr", 0.903, 0.6428, 0.8515], ["B", 0.4412, 0.9784, 0.5192]]}, "structure_after_r2scan": {"lattice_angstrom": [[12.272, 0.0, 0.0], [0.0, 12.272, 0.0], [0.0, 0.0, 38.295]], "sites_fractional": [["Ga", 0.0439, 0.0405, 0.3848], ["Ga", 0.2356, 0.2093, 0.4029], ["Ga", 0.9754, 0.4506, 0.391], ["Ga", 0.2822, 0.771, 0.4062], ["Ga", 0.4674, 0.9679, 0.404], ["Ga", 0.7882, 0.3017, 0.4077], ["Ga", 0.5456, 0.5404, 0.4075], ["Ga", 0.7243, 0.7262, 0.4058], ["Sb", 0.1461, 0.37, 0.3612], ["Sb", 0.383, 0.1204, 0.3612], ["Sb", 0.1327, 0.8652, 0.3594], ["Sb", 0.385, 0.6267, 0.3643], ["Sb", 0.6347, 0.3857, 0.3646], ["Sb", 0.8681, 0.1333, 0.3611], ["Sb", 0.6258, 0.8718, 0.3623], ["Sb", 0.873, 0.6225, 0.3618], ["Ga", 0.0047, 0.2537, 0.3214], ["Ga", 0.2541, 0.0021, 0.3204], ["Ga", 0.9988, 0.7483, 0.3204], ["Ga", 0.2593, 0.5073, 0.3216], ["Ga", 0.5065, 0.255, 0.3226], ["Ga", 0.7495, 0.9987, 0.3213], ["Ga", 0.5008, 0.7497, 0.3216], ["Ga", 0.7493, 0.4989, 0.32], ["Sb", 0.125, 0.125, 0.2804], ["Sb", 0.375, 0.375, 0.2804], ["Sb", 0.125, 0.625, 0.2804], ["Sb", 0.375, 0.875, 0.2804], ["Sb", 0.625, 0.125, 0.2804], ["Sb", 0.875, 0.375, 0.2804], ["Sb", 0.625, 0.625, 0.2804], ["Sb", 0.875, 0.875, 0.2804], ["Ga", 0.0, 0.0, 0.2403], ["Ga", 0.25, 0.25, 0.2403], ["Ga", 0.0, 0.5, 0.2403], ["Ga", 0.25, 0.75, 0.2403], ["Ga", 0.5, 0.0, 0.2403], ["Ga", 0.75, 0.25, 0.2403], ["Ga", 0.5, 0.5, 0.2403], ["Ga", 0.75, 0.75, 0.2403], ["Sb", 0.125, 0.375, 0.2003], ["Sb", 0.375, 0.125, 0.2003], ["Sb", 0.125, 0.875, 0.2003], ["Sb", 0.375, 0.625, 0.2003], ["Sb", 0.625, 0.375, 0.2003], ["Sb", 0.875, 0.125, 0.2003], ["Sb", 0.625, 0.875, 0.2003], ["Sb", 0.875, 0.625, 0.2003], ["Ga", 0.0, 0.25, 0.1602], ["Ga", 0.25, 0.0, 0.1602], ["Ga", 0.0, 0.75, 0.1602], ["Ga", 0.25, 0.5, 0.1602], ["Ga", 0.5, 0.25, 0.1602], ["Ga", 0.75, 0.0, 0.1602], ["Ga", 0.5, 0.75, 0.1602], ["Ga", 0.75, 0.5, 0.1602], ["Sb", 0.125, 0.125, 0.1202], ["Sb", 0.375, 0.375, 0.1202], ["Sb", 0.125, 0.625, 0.1202], ["Sb", 0.375, 0.875, 0.1202], ["Sb", 0.625, 0.125, 0.1202], ["Sb", 0.875, 0.375, 0.1202], ["Sb", 0.625, 0.625, 0.1202], ["Sb", 0.875, 0.875, 0.1202], ["Ga", 0.0043, 0.998, 0.0799], ["Ga", 0.2472, 0.2496, 0.0789], ["Ga", 0.9956, 0.5031, 0.0803], ["Ga", 0.2493, 0.7511, 0.0789], ["Ga", 0.4912, 0.0077, 0.0793], ["Ga", 0.7396, 0.2585, 0.0803], ["Ga", 0.4945, 0.5044, 0.0793], ["Ga", 0.7501, 0.7501, 0.0809], ["Sb", 0.1174, 0.378, 0.0388], ["Sb", 0.3652, 0.1264, 0.0356], ["Sb", 0.1288, 0.8753, 0.0371], ["Sb", 0.3755, 0.6312, 0.036], ["Sb", 0.6121, 0.3776, 0.0379], ["Sb", 0.8648, 0.1236, 0.0433], ["Sb", 0.6182, 0.874, 0.0431], ["Sb", 0.8721, 0.6254, 0.04], ["Ga", 0.9894, 0.2404, 0.0041], ["Ga", 0.2625, 0.9786, 0.993], ["Ga", 0.9749, 0.7761, 0.0015], ["Ga", 0.2669, 0.4811, 0.0008], ["Ga", 0.4618, 0.2797, 0.9969], ["Ga", 0.7693, 0.9709, 0.0064], ["Ga", 0.5338, 0.73, 0.9987], ["Ga", 0.7219, 0.5236, 0.0007], ["B", 0.5225, 0.9201, 0.7242], ["B", 0.2668, 0.3172, 0.4717], ["N", 0.3632, 0.5368, 0.7481], ["Sr", 0.1118, 0.2108, 0.7701], ["N", 0.9772, 0.7599, 0.8019], ["O", 0.8021, 0.9161, 0.4888], ["O", 0.0955, 0.058, 0.9016], ["Sr", 0.0151, 0.7265, 0.4305], ["Sr", 0.7114, 0.5541, 0.6891], ["Sr", 0.4231, 0.0721, 0.7823], ["B", 0.8604, 0.766, 0.7883], ["Sr", 0.3112, 0.7269, 0.7273], ["O", 0.6446, 0.6416, 0.9828], ["O", 0.6186, 0.6199, 0.629], ["O", 0.3704, 0.1702, 0.6703], ["Sr", 0.0478, 0.2232, 0.4628], ["O", 0.4274, 0.1127, 0.5981], ["B", 0.8216, 0.8259, 0.7202], ["B", 0.4053, 0.8012, 0.7967], ["O", 0.8256, 0.4513, 0.6472], ["Sr", 0.6456, 0.0079, 0.8583], ["O", 0.7335, 0.9961, 0.9581], ["O", 0.9702, 0.4627, 0.8792], ["Sr", 0.9325, 0.7066, 0.5436], ["N", 0.616, 0.3657, 0.7844], ["N", 0.1296, 0.1072, 0.4162], ["B", 0.4722, 0.1231, 0.9456], ["Sr", 0.032, 0.7688, 0.6913], ["Sr", 0.9157, 0.1261, 0.6298], ["N", 0.2747, 0.9752, 0.6144], ["O", 0.9904, 0.7163, 0.9564], ["O", 0.6397, 0.3671, 0.7194], ["O", 0.5025, 0.8165, 0.7186], ["N", 0.1108, 0.7047, 0.7497], ["B", 0.362, 0.9548, 0.8598], ["B", 0.1793, 0.5079, 0.6628], ["O", 0.9211, 0.2243, 0.7933], ["Sr", 0.2688, 0.2531, 0.6249], ["B", 0.8404, 0.829, 0.4705], ["B", 0.701, 0.6473, 0.6092], ["Sr", 0.6988, 0.3221, 0.6131], ["Sr", 0.1015, 0.876, 0.8598], ["O", 0.0857, 0.3148, 0.892], ["Sr", 0.2887, 0.2817, 0.7124], ["B", 0.9882, 0.8633, 0.5987], ["Sr", 0.8969, 0.011, 0.7948], ["O", 0.0606, 0.8451, 0.5714], ["Sr", 0.7896, 0.2542, 0.8378], ["Sr", 0.1874, 0.2057, 0.9373], ["B", 0.6281, 0.4238, 0.7528], ["Sr", 0.1863, 0.4427, 0.5539], ["O", 0.3275, 0.8826, 0.5201], ["O", 0.4545, 0.4073, 0.7094], ["N", 0.5948, 0.1811, 0.8194], ["Sr", 0.739, 0.784, 0.9474], ["B", 0.6844, 0.6791, 0.8852], ["O", 0.342, 0.3913, 0.5865], ["N", 0.9858, 0.0608, 0.7332], ["O", 0.4847, 0.4541, 0.442], ["O", 0.6737, 0.1088, 0.9133], ["Sr", 0.4245, 0.5068, 0.6292], ["O", 0.5119, 0.9274, 0.533], ["Sr", 0.9517, 0.5729, 0.6186], ["O", 0.6288, 0.5344, 0.7512], ["N", 0.9328, 0.2926, 0.6667], ["B", 0.3571, 0.0389, 0.6073], ["B", 0.424, 0.5184, 0.7163], ["N", 0.9647, 0.2116, 0.5712], ["B", 0.7894, 0.2248, 0.4712], ["Sr", 0.9188, 0.0406, 0.5264], ["B", 0.5553, 0.3784, 0.6947], ["O", 0.3798, 0.9075, 0.9749], ["Sr", 0.4337, 0.7482, 0.5535], ["O", 0.8756, 0.4423, 0.7072], ["N", 0.2936, 0.2378, 0.449], ["O", 0.6147, 0.3856, 0.8857], ["O", 0.6543, 0.7874, 0.8847], ["O", 0.2512, 0.4309, 0.6614], ["Sr", 0.6442, 0.7322, 0.7638], ["B", 0.5984, 0.2678, 0.7994], ["O", 0.9116, 0.945, 0.5968], ["N", 0.4375, 0.0236, 0.8503], ["Sr", 0.9264, 0.5428, 0.936], ["O", 0.6987, 0.4006, 0.5429], ["B", 0.108, 0.9786, 0.9283], ["Sr", 0.8639, 0.2508, 0.7326], ["B", 0.6115, 0.4885, 0.8815], ["O", 0.7185, 0.1381, 0.627], ["Sr", 0.1907, 0.9967, 0.5503], ["Sr", 0.4389, 0.2397, 0.8766], ["N", 0.7876, 0.6822, 0.5929], ["N", 0.5425, 0.0225, 0.7299], ["O", 0.0827, 0.0125, 0.8129], ["Sr", 0.056, 0.4971, 0.7295], ["O", 0.2343, 0.4923, 0.9508], ["B", 0.0461, 0.7288, 0.7758], ["O", 0.6004, 0.2416, 0.5615], ["N", 0.2379, 0.3915, 0.495], ["N", 0.9177, 0.3631, 0.4237], ["O", 0.3388, 0.8654, 0.7802], ["O", 0.1731, 0.0135, 0.9561], ["N", 0.6268, 0.6472, 0.4323], ["O", 0.0717, 0.2981, 0.7133], ["B", 0.6194, 0.3217, 0.5369], ["O", 0.5368, 0.8177, 0.9569], ["O", 0.461, 0.6474, 0.5019], ["Sr", 0.7078, 0.3006, 0.9374], ["O", 0.2323, 0.2418, 0.8243], ["O", 0.9923, 0.7919, 0.6272], ["O", 0.2994, 0.8735, 0.8684], ["Sr", 0.4827, 0.5223, 0.8061], ["O", 0.1991, 0.6909, 0.4373], ["O", 0.7832, 0.7187, 0.8093], ["B", 0.2803, 0.4703, 0.7589], ["O", 0.0027, 0.5263, 0.5595], ["O", 0.3771, 0.1366, 0.9301], ["Sr", 0.2576, 0.0195, 0.4641], ["O", 0.9907, 0.2091, 0.9597], ["O", 0.8916, 0.2852, 0.8916], ["N", 0.8334, 0.8259, 0.7573], ["Sr", 0.6087, 0.044, 0.5795], ["O", 0.4483, 0.5959, 0.6925], ["N", 0.6036, 0.5939, 0.8744], ["Sr", 0.3264, 0.5573, 0.463], ["O", 0.8155, 0.8229, 0.4341], ["Sr", 0.1562, 0.941, 0.7618], ["Sr", 0.4914, 0.7726, 0.6531], ["O", 0.5507, 0.3292, 0.5083], ["Sr", 0.511, 0.2491, 0.4494], ["N", 0.3569, 0.3741, 0.9799], ["N", 0.8648, 0.2098, 0.4951], ["Sr", 0.5136, 0.8139, 0.4692], ["Sr", 0.4007, 0.2514, 0.5439], ["B", 0.0303, 0.7692, 0.9258], ["B", 0.9276, 0.991, 0.7153], ["Sr", 0.4659, 0.7554, 0.8775], ["O", 0.2589, 0.1025, 0.7452], ["Sr", 0.8936, 0.0782, 0.9179], ["Sr", 0.7308, 0.0201, 0.4365], ["O", 0.1764, 0.2201, 0.5663], ["N", 0.0479, 0.8825, 0.9235], ["N", 0.1051, 0.5841, 0.6661], ["B", 0.3133, 0.4061, 0.9466], ["O", 0.5335, 0.2144, 0.9586], ["N", 0.3692, 0.8751, 0.4268], ["Sr", 0.055, 0.1632, 0.8504], ["O", 0.7718, 0.7404, 0.7016], ["O", 0.5416, 0.0287, 0.4413], ["O", 0.1074, 0.1929, 0.6617], ["O", 0.911, 0.7519, 0.4836], ["O", 0.3693, 0.6892, 0.6105], ["Sr", 0.2053, 0.7838, 0.6243], ["N", 0.1999, 0.4042, 0.7649], ["B", 0.039, 0.2615, 0.6805], ["O", 0.3741, 0.0685, 0.5206], ["B", 0.2838, 0.3338, 0.8277], ["B", 0.9806, 0.3535, 0.8882], ["O", 0.783, 0.6496, 0.8994], ["O", 0.3236, 0.3599, 0.9148], ["O", 0.8388, 0.0664, 0.8536], ["O", 0.2108, 0.8413, 0.6869], ["O", 0.7838, 0.4529, 0.9641], ["B", 0.8808, 0.3948, 0.6737], ["N", 0.3439, 0.4149, 0.8391], ["N", 0.8695, 0.9135, 0.6977], ["N", 0.5316, 0.0176, 0.9488], ["Sr", 0.6013, 0.518, 0.4889], ["Sr", 0.7783, 0.8605, 0.6394], ["N", 0.475, 0.7329, 0.8106], ["B", 0.0706, 0.2145, 0.5685], ["O", 0.8619, 0.866, 0.991], ["Sr", 0.8874, 0.3687, 0.5357], ["Sr", 0.1952, 0.4763, 0.8854], ["B", 0.4805, 0.9167, 0.9605], ["N", 0.7161, 0.2285, 0.4448], ["O", 0.5733, 0.3733, 0.6606], ["O", 0.0393, 0.7011, 0.8965], ["Sr", 0.5529, 0.0955, 0.6658], ["O", 0.0917, 0.0583, 0.5009], ["Sr", 0.2319, 0.0376, 0.6814], ["B", 0.6456, 0.0411, 0.9406], ["O", 0.5904, 0.9197, 0.6312], ["Sr", 0.9096, 0.6344, 0.8512], ["B", 0.4081, 0.9626, 0.5247]]}, "definitions": "The barrier for holes is the channel's valence edge less the insulator's, and that for electrons is the insulator's conduction edge less the channel's. By our own rule, the glass's valence edge passes over one filled level for every 20 anions, which in oxides usually puts it 0.2 to 0.7 eV under the highest, and with nitrogen can put it further. Its conduction edge passes over up to as many empty levels that are spread over fewer than ten atoms.", "run_times": ["r²SCAN and HSE06 on the channel's crystal in our DFT code (8 atoms): 64 s on 16 vCPUs (AMD EPYC).", "melt, quench and vibrations of the glass with PET-MAD, 6 runs (117 atoms): 957 to 3,078 s each on 4 vCPUs (AMD EPYC, Intel Xeon).", "r²SCAN relaxation of the glass in our DFT code, 6 runs (117 atoms): 251 to 1,300 s each on 16 vCPUs (AMD EPYC, Intel Xeon).", "levels of the glass in our DFT code, once with HSE06 and twice with dielectric-dependent PBE0, 6 runs (117 atoms): 230 to 487 s each on 16 vCPUs (AMD EPYC, Intel Xeon).", "melt and quench of the insulator on the channel with PET-MAD, 10 runs (272 atoms): 615 to 1,948 s each on 16 vCPUs (AMD EPYC, Intel Xeon).", "r²SCAN relaxation of the stack in our DFT code, 10 runs (272 atoms): 519 to 1,166 s each on 16 vCPUs (AMD EPYC, Intel Xeon)."]}